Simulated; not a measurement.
{"material": "amorphous Ga₅₁Si₃₀W₁₉ oxide", "nominal_atomic_percent": {"Ga": 17.38, "O": 65.93, "Si": 10.22, "W": 6.47}, "how_its_cells_were_made": "The learned potential PET-MAD-S 1.6 cooled 6 melts of about 101 atoms (starting temperature 3500 to 4100 K) at 77 to 91 K/ps, with its pressure corrected to DFT's, to 45% of their starting temperature, and then to 300 K in a few ps. VASP, in r²SCAN+rVV10 without spin, then relaxed each glass's atoms and volume at 0 K. Springs kept the hot anions from pairing. So fast a quench leaves more disorder than a real glass has, and the composition may really crystallise or unmix.", "cells": 6, "density": {"method": "The volume that VASP's r²SCAN+rVV10 gave after the learned potential's quench.", "known_error": "It was 4% from the measured density (root mean square) in 45 oxide glasses and dense films.", "g_per_cm3": 4.3}, "thermal_conductivity": {"method": "Calculated by the harmonic theory of Allen and Feldman, in r²SCAN+rVV10 without spin, by our plane-wave PAW DFT code. That relaxed each cell's atoms again at its volume, to 0.003 eV/Å, and found its force constants by perturbation theory, at 500 eV and Γ. They were interpolated to 4×4×4 wavevectors, with the long-ranged forces of the Born charges. A mode's diffusivity sums its couplings to the others by the heat flux, and we gave that sum's delta function a Gaussian's standard deviation of 1.2 meV, which is four spacings of the lower half of the modes. The modes have Bose–Einstein statistics, and the structure is frozen at every temperature. Anharmonicity, the long free paths of sound waves, any electrons' heat and a film's interfaces are left out.", "known_error": "It usually reads low, and it failed its check on films. For about 55 bulk oxide glasses at room temperature, it gave a median 0.8 of the measured value, and 0.65 to 1.1 for eight in ten. About a quarter of those were measured as diffusivities, which we multiplied by our own heat capacities. For 19 oxide and nitride films the median was 0.8 too, but that range was 0.5 to 1.6, and it predicted the changes between one laboratory's films no better than assuming none. In–Zn and In–Ga–Zn oxides read 0.45 to 0.75, and no oxide of Hf or Zr could be checked. Other temperatures are nearly unchecked, and the cold values can be much lower still, as Si₃N₄'s was at 100 K.", "numerical_tests": "In tests on three to fourteen oxide cells each, other k-points, a higher cutoff or HSE06 moved the value at 300 K by under 2%. Twice the atoms moved Al₂O₃'s by 2%, and SiO₂'s by −1 ± 8%. VASP's force constants, with our own sum, agreed within 3% in two cells.", "at_300_k_w_per_m_k": 0.546, "its_standard_error_over_the_cells": 0.02, "by_cell_at_300_k_w_per_m_k": {"1": 0.506, "2": 0.537, "3": 0.547, "4": 0.635, "5": 0.577, "6": 0.474}, "thermal_diffusivity_at_300_k_mm2_per_s": 0.276, "by_temperature_w_per_m_k": {"100 K": 0.325, "150 K": 0.417, "200 K": 0.475, "250 K": 0.516, "300 K": 0.546, "400 K": 0.587, "500 K": 0.612, "600 K": 0.628}}, "minimum_thermal_conductivity": {"method": "Cahill and Pohl's formula, for comparison, with the speeds of sound from Voigt's averages of VASP's r²SCAN+rVV10 elastic constants. For those a learned potential proposed how the ions follow a strain.", "known_error": "For about 75 oxides and nitrides, the value at 300 K was a median 1.0 times the measured one, and 0.7 to 1.6 for eight in ten. Such cells' Young's moduli average about a fifth under the measured ones, so the speeds are probably a tenth low.", "longitudinal_and_transverse_speeds_km_per_s": [3.95, 2.34], "at_300_k_w_per_m_k": 0.76, "at_high_temperature_w_per_m_k": 0.81}, "thermodynamics": {"method": "Our harmonic sums over the same r²SCAN+rVV10 modes of our DFT code, at constant volume.", "known_error": "They weren't checked against measurements. They leave out anharmonicity, expansion, the glass transition and the configurational entropy.", "heat_capacity_j_per_g_k": {"100 K": 0.195, "150 K": 0.286, "200 K": 0.357, "250 K": 0.414, "300 K": 0.459, "400 K": 0.523, "500 K": 0.563, "600 K": 0.59}, "vibrational_entropy_at_300_k_j_per_k_and_mole_of_atoms": 18.6, "zero_point_energy_mev_per_atom": 82.6}, "vibrations": {"method": "Our sums over the same harmonic r²SCAN+rVV10 modes and Allen–Feldman diffusivities of our DFT code, with the cells pooled. A participation ratio is 1 where all atoms share a mode's energy equally.", "known_error": "They weren't checked against measurements. In four cells of various glasses, VASP's wavenumbers agreed within about 5 cm⁻¹ (root mean square). So small a cell describes the lowest band poorly, and overstates a localised mode's participation ratio.", "columns": ["per cent of the modes", "their mean diffusivity in mm²/s", "per cent of the conductivity at 300 K", "their mean participation ratio at Γ", "per cent of the infrared intensity at Γ, by the Born charges of every cell"], "by_wavenumber_per_cm": {"0 to 100": [9.7, 0.531, 26.8, 0.27, 0.5], "100 to 200": [16.5, 0.38, 31.7, 0.38, 2.8], "200 to 300": [15.2, 0.275, 19.7, 0.39, 5.9], "300 to 400": [12.6, 0.187, 9.9, 0.33, 7.2], "400 to 500": [10.0, 0.117, 4.3, 0.23, 6.8], "500 to 600": [7.7, 0.104, 2.5, 0.16, 8.0], "600 to 700": [5.8, 0.096, 1.4, 0.13, 9.1], "700 to 800": [4.9, 0.09, 0.9, 0.1, 12.1], "800 to 900": [5.4, 0.155, 1.3, 0.12, 18.8], "900 to 1000": [5.3, 0.158, 1.0, 0.13, 12.5], "1000 to 1100": [5.3, 0.126, 0.6, 0.1, 11.8], "1100 to 1200": [1.5, 0.139, 0.1, 0.05, 4.2], "1200 to 1300": [0.1, 0.101, 0.0, 0.03, 0.2]}}, "dielectric_response": {"method": "Perturbation theory in r²SCAN+rVV10 by our DFT code, on a shifted 2×2×2 mesh, with the ions' part from the harmonic modes at Γ. One soft mode can dominate that part in a cell, so these are medians over every cell.", "known_error": "These weren't themselves checked against measurements. In 356 oxide cells both constants were a median 2% above those of a method in VASP, whose static constant erred by about 25% against measured oxides. That one was 1.6 to 1.8 times too high for five of nine films with much La or Zr, and only 0.4 to 0.6 of the four highest measured constants, those of Nb₂O₅, SrTa₂O₆, LaLuO₃ and a bismuth borate.", "electronic_dielectric_constant": 2.87, "static_dielectric_constant": 7.7, "mean_born_charges_e": {"Ga": 2.95, "O": -1.75, "Si": 3.36, "W": 4.73}}, "run_times": ["r²SCAN+rVV10 relaxation, perturbation theory with a field and Allen–Feldman sums in our DFT code, 6 runs (98 to 103 atoms): 549 to 1,052 s each on 16 vCPUs (AMD EPYC, Intel Xeon)."]}